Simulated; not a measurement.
{"formula": "CsPbBiCl6", "space_group": "P312", "property": "relaxed structure and formation energy", "method": {"name": "r²SCAN+rVV10", "program": "dft"}, "notes": ["A learned potential took the relaxation's first steps, and DFT finished it. No distortion of lower symmetry was looked for, except any that an order of spins or orbitals brings, so the crystal may be unstable against one.", "The values with spin–orbit coupling rest on a further run, with no atom moved. All the others leave it out. In our tests on four compounds of Pb, formation energies lay 0.12 eV per atom below measured enthalpies on average without the coupling, and 0.03 below with it.", "The hull is built from a list of measured and predicted phases of these elements, in the same method. Most of those were relaxed by a learned potential and then loosely by DFT, which in a few left the potential's cell as it was.", "Without spin–orbit coupling, which lowers free atoms of Tl, Pb, Bi and Po, the cohesive energy is too high.", "The formation energy is relative to bcc Cs, fcc Pb, rhombohedral Bi and Cl₂ molecules.", "Our list of phases has no other structure of this formula, so none was compared.", "Without spin–orbit coupling, the gap in r²SCAN+rVV10 of a compound of Pb, Bi or Po can be far wider than the real one, as it is in PbTe and Bi₂Te₃.", "With spin–orbit coupling a gap in r²SCAN+rVV10 is usually too narrow, so it needn't be nearer the real one than the gap without."], "structure": {"cell": {"a": 7.367, "c": 7.149}, "sites": [["Cs", "1a", 0, 0, 0], ["Pb", "1d", "1/3", "2/3", 0.5], ["Bi", "1f", "2/3", "1/3", 0.5], ["Cl", "6l", 0.3898, 0.0172, 0.7251]], "relaxed_in": "r²SCAN+rVV10", "before_relaxation": {"source": "a calculated one from the Alexandria database", "space_group": "P312", "cell": {"a": 7.45, "c": 7.573}, "sites": [["Cs", "1a", 0, 0, 0], ["Pb", "1d", "1/3", "2/3", 0.5], ["Bi", "1f", "2/3", "1/3", 0.5], ["Cl", "6l", 0.3855, 0.0179, 0.7117]]}}, "values": {"formation_energy_eV_per_atom": -1.539, "energy_above_hull_meV_per_atom": 67, "cohesive_energy_eV_per_atom": 3.13, "band_gap_eV": 3.92, "gap_is_direct": false, "least_direct_gap_eV": 3.93, "density_g_per_cm3": 3.76, "volume_Å3_per_atom": 37.34, "magnetic_order": "none", "formation_energy_with_spin_orbit_eV_per_atom": -1.454, "band_gap_with_spin_orbit_eV": 3.03, "least_direct_gap_with_spin_orbit_eV": 3.04, "dimensions_of_bonding": 3, "is_polar": false, "nearest_neighbours_Å": {"Bi–Cl": 2.72, "Pb–Cl": 2.89, "Cs–Cl": 3.43}, "neighbours": {"Cs": "6 Cl at 3.43 Å [CsCl₆ octahedron]", "Pb": "6 Cl at 2.89 Å [PbCl₆ octahedron, angles 79 to 99°]", "Bi": "6 Cl at 2.72 Å [BiCl₆ octahedron, angles 84 to 99°]", "Cl": "1 Bi at 2.72 Å, 1 Pb at 2.89 Å (Bi–Cl–Pb 98°) and 1 Cs at 3.43 Å"}, "lowest_mixture_of_other_formulas": [{"formula": "Cs3Bi2Cl9", "space_group": "Pnma", "share_of_atoms": 0.389, "formation_energy_eV_per_atom": -1.798, "structure_is_from": "the Materials Project"}, {"formula": "PbCl2", "space_group": "Pnma", "share_of_atoms": 0.333, "formation_energy_eV_per_atom": -1.464, "structure_is_from": "the Materials Project"}, {"formula": "CsBi2Cl7", "space_group": "Pnma", "share_of_atoms": 0.278, "formation_energy_eV_per_atom": -1.507, "structure_is_by_analogy": true}], "energy_above_that_mixture_meV_per_atom": 67}, "notes_on_the_results": {"notes": ["Through its 6 Cl, Pb shares edges with 3 Bi. Through its 6 Cl, Bi shares edges with 3 Pb. That count leaves out Cs.", "No moments survive from a start with parallel spins.", "The band gap is indirect, from a point near k = (0.22, 0.06, 0.47) to A. At their nearest, the two edges' k-points lie 0.25 Å⁻¹ apart. The least direct gap lies at A. Here k is in the reciprocal axes of the conventional cell."], "on_the_method": {"known_error": "On compounds with a large volume per atom in our tests, it missed measured formation enthalpies by 0.06 eV per atom and volumes by 1.7% on average. Its competing phases and elements may have used any of our builds. Put on one zero, their energies agreed within 0.13 meV per atom in nine of ten, but about one magnetic run in fifty ended in another state."}}, "run_times": {"relaxation_and_ground_state": ["The learned potential PET-MAD, first guess at the structure, which DFT may not use (9 atoms): 14 s on 4 vCPUs (Intel Xeon).", "r²SCAN+rVV10 single point, 2 runs (9 atoms, 3×3×3 k-mesh): 6 s and 12 s (spin-polarised) on 4 vCPUs (AMD EPYC).", "r²SCAN+rVV10 relaxation (9 atoms, 3×3×3 k-mesh, 8 steps): 17 s on 4 vCPUs (AMD EPYC).", "r²SCAN+rVV10 relaxation (9 atoms, 150 k-points, 2 steps): 8 s on 16 vCPUs (Intel Xeon).", "r²SCAN+rVV10 single point with band energies, 2 runs (9 atoms, 36 k-points): 10 s (bands at 12 k-points) and 14 s (bands at 34 k-points) on 4 vCPUs.", "r²SCAN+rVV10+SOC single point with band energies, 2 runs (9 atoms, 3×3×3 k-mesh): 7 s (bands at 9 k-points) and 7 s (with a search for the band edges over many further k-points) on 16 vCPUs (Intel Xeon).", "Together these used 11 vCPU-minutes."]}}